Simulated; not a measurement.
{"formula": "Ba2SrSb2", "space_group": "P2_1/c", "property": "band gap", "method": {"name": "HSE06, without phonons or spin–orbit coupling, but for the values that name the coupling", "program": "dft", "known_error": "In our tests on 150 semiconductors to which it gave 1 to 4 eV, HSE06 missed the measured gap by 0.3 eV on average, and was up to about 1 eV too narrow in ionic ones."}, "notes": ["The change that spin–orbit coupling makes to the gap is from HSE06 made self-consistent with it.", "In our tests on 16 gaps under 4 eV, HSE06 with the coupling was 0.2 eV narrower than measured on average, and it can be 1 eV narrower in an ionic crystal.", "Coordinates of k are in the reciprocal axes of the conventional cell."], "values": {"band_gap_eV": 1.79, "gap_type": "indirect", "valence_top_at": "zone-boundary point k = (0.5, 0, 0)", "conduction_bottom_at": "zone-boundary point k = (0, 0.5, 0)", "least_direct_gap_eV": 1.85, "least_direct_gap_at": "zone-boundary point k = (0, 0.5, 0)", "band_gap_with_spin_orbit_eV": 1.72, "least_direct_gap_with_spin_orbit_eV": 1.8}, "structure": {"cell": {"a": 11.081, "b": 8.969, "c": 8.807, "beta": 94.94}, "sites": [["Ba", "4e", 0.0759, 0.2302, 0.0233], ["Ba", "4e", 0.313, 0.6992, 0.976], ["Sr", "4e", 0.3785, 0.1093, 0.8341], ["Sb", "4e", 0.1241, 0.5616, 0.2409], ["Sb", "4e", 0.3712, 0.0634, 0.2027]], "relaxed_in": "r²SCAN+rVV10", "starting_structure": "a calculated one from the Alexandria database"}, "ground_state": {"method": "r²SCAN+rVV10", "program": "dft", "energy_above_hull_meV_per_atom": 50, "band_gap_eV": 1.48, "band_gap_with_spin_orbit_eV": 1.46, "magnetic_order": "none"}, "run_times": {"this_property": ["HSE06 single point with band energies, 2 runs (20 atoms): 18 s (4 k-points, bands at 2 k-points) and 33 s (12 k-points, bands at 6 k-points) on 32 vCPUs (AMD EPYC).", "HSE06+SOC single point with band energies (20 atoms, 4 k-points, bands at 2 k-points): 65 s on 32 vCPUs (AMD EPYC).", "Together these used 62 vCPU-minutes."]}}